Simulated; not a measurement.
{"formula": "BaTi2O5", "space_group": "C2", "property": "infrared spectrum", "method": {"name": "r²SCAN, from the harmonic vibrations at Γ and the Born charges", "program": "dft", "known_error": "In our tests of r²SCAN on 200 measured infrared and Raman lines of 41 crystals, half of the frequencies were within 1.6% and nine in ten within 7%, soft ones worst, but no intensity was compared with a measurement."}, "notes": ["By symmetry, the optical modes are 34A + 35B, seen in both Raman and infrared spectra.", "The lines are at their harmonic, transverse frequencies. Stability away from Γ wasn't calculated. Only some are described one by one, mostly the strongest. Intensities are areas, averaged over directions and for a mole of the formula as it's written. A relative one has the largest as 100. Brackets give the direction of the field that is absorbed. Only the main shares of the kinetic energy are given. A line with no motion named may still stretch bonds.", "The remaining notes are on the crystal's structure and ground state.", "The gap in r²SCAN is typically 20 to 30% too narrow, by our tests."], "values": {"infrared_active_lines": 69, "strongest_line_cm-1": 279, "its_intensity_km_per_mol": 1489, "total_intensity_km_per_mol": 11414, "highest_polar_longitudinal_frequency_cm-1": 888, "lines": [{"frequency_cm-1": 73, "symmetry": "B (⊥ b)", "relative_intensity": 7, "raman_active": true, "kinetic_energy": "Ba 82%"}, {"frequency_cm-1": 120, "symmetry": "B (⊥ b)", "relative_intensity": 38, "raman_active": true, "kinetic_energy": "Ba 46%, O 46%"}, {"frequency_cm-1": 279, "symmetry": "A (∥ b)", "relative_intensity": 100, "raman_active": true, "kinetic_energy": "O 74%, Ti 26%", "motion": "stretches Ti–O"}, {"frequency_cm-1": 320, "symmetry": "B (⊥ b)", "relative_intensity": 55, "raman_active": true, "kinetic_energy": "O 71%, Ti 28%"}, {"frequency_cm-1": 334, "symmetry": "B (⊥ b)", "relative_intensity": 47, "raman_active": true, "kinetic_energy": "O 73%, Ti 27%"}, {"frequency_cm-1": 422, "symmetry": "B (⊥ b)", "relative_intensity": 35, "raman_active": true, "kinetic_energy": "O 54%, Ti 44%"}, {"frequency_cm-1": 537, "symmetry": "B (⊥ b)", "relative_intensity": 35, "raman_active": true, "kinetic_energy": "O 68%, Ti 32%", "motion": "stretches Ti–O"}, {"frequency_cm-1": 566, "symmetry": "A (∥ b)", "relative_intensity": 61, "raman_active": true, "kinetic_energy": "O 94%", "motion": "stretches Ti–O"}, {"frequency_cm-1": 692, "symmetry": "B (⊥ b)", "relative_intensity": 54, "raman_active": true, "kinetic_energy": "O 92%", "motion": "stretches Ti–O"}, {"frequency_cm-1": 885, "symmetry": "A (∥ b)", "relative_intensity": 0, "raman_active": true, "kinetic_energy": "O 77%, Ti 23%", "motion": "stretches Ti–O"}], "all_absorbing_lines_cm-1": [73, 89, 90, 93, 97, 100, 109, 120, 124, 131, 148, 155, 156, 159, 174, 178, 186, 192, 203, 207, 223, 231, 234, 261, 265, 270, 275, 278, 279, 290, 303, 305, 306, 316, 320, 323, 330, 334, 337, 345, 348, 353, 360, 372, 375, 400, 410, 414, 422, 427, 455, 480, 481, 500, 524, 528, 537, 549, 566, 574, 591, 644, 651, 692, 702, 755, 783, 833, 885], "their_relative_intensities": [7, 0, 4, 1, 0, 0, 7, 38, 1, 0, 0, 10, 10, 14, 5, 0, 2, 0, 0, 0, 0, 1, 9, 9, 7, 4, 18, 7, 100, 2, 6, 3, 3, 32, 55, 4, 4, 47, 28, 0, 1, 14, 0, 13, 1, 5, 0, 1, 35, 0, 21, 0, 0, 4, 1, 1, 35, 0, 61, 0, 30, 21, 0, 54, 0, 1, 0, 26, 0]}, "structure": {"cell": {"a": 16.902, "b": 3.926, "c": 9.475, "beta": 102.98}, "sites": [["Ba", "2a", 0, 0, 0], ["Ba", "4c", 0.1317, 0.9979, 0.4836], ["Ti", "4c", 0.0387, 0.4714, 0.7095], ["Ti", "4c", 0.1665, 0.5054, 0.1955], ["Ti", "4c", 0.2064, 0.5098, 0.8729], ["O", "2b", 0, 0.51, 0.5], ["O", "4c", 0.035, 0.0162, 0.7093], ["O", "4c", 0.0577, 0.5111, 0.2111], ["O", "4c", 0.1084, 0.5051, 0.9263], ["O", "4c", 0.1525, 0.5059, 0.6858], ["O", "4c", 0.1753, 0.0065, 0.1627], ["O", "4c", 0.2109, 0.5032, 0.3776], ["O", "4c", 0.2352, 0.0073, 0.8991]], "relaxed_in": "r²SCAN", "starting_structure": "a measured one from the Crystallography Open Database"}, "ground_state": {"method": "r²SCAN", "program": "dft", "energy_above_hull_meV_per_atom": 5, "magnetic_order": "none"}, "notes_on_the_results": {"notes": ["The Born charges, as means over directions and each element's atoms, are 2.89 for Ba, 5.17 for Ti and −2.65 for O."]}, "run_times": {"this_property": ["r²SCAN DFPT Γ-point phonons, permittivity and Born charges with their ground state (24 atoms, 36 k-points, 128-point k-mesh for the field's response in a reduced basis): 60 min on 16 vCPUs (Intel Xeon)."]}}